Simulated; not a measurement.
{"property": "XPS core-level shifts at a defect", "host": "α-Al₂O₃", "formula": "Al2O3", "space_group": "R-3c", "defect": "La on a site of Al next to La on a site of Al", "symbol": "La_Al–La_Al(0)", "charge": 0, "series": ["Core-level shifts of the host's atoms around a guest on a site of Al next to La on a site of Al in α-Al₂O₃"], "method": "Every value is calculated by DFT, and not measured, in the plane-wave PAW program VASP 6.6.1. The cell has 190 sites, on a lattice from r²SCAN in our DFT code, with one mean-value k-point, a cutoff of 410 eV and the PAW files Al_GW, La and O. The start is the lowest state of this charge in an earlier search of many sites, shapes and spins, in r²SCAN and HSE06. Its relaxation is in the meta-GGA r²SCAN, as a closed shell. That state's bonds, charges and core levels are used to choose at most three atoms, within 5.5 Å of the defect. On that structure, r²SCAN, the screened hybrid HSE06 and the GGA PBEsol give each one's binding energy as the difference of two total energies (ΔSCF), without and with a whole core hole. Its electron leaves the cell, the valence electrons relax, and the atoms and the other core electrons are held. The hole has no spin, and there is no spin–orbit coupling. Such an energy holds a constant of the PAW file, so only its shift is given, from a reference in the same supercell. Our own code aligns each cell with the perfect one by its far atoms' core levels, and takes out the potential of a charged defect's images, as Kumagai and Oba's point charges (Phys. Rev. B 89, 195205) in the crystal's calculated static permittivity. Bader charges are from critic2, with the smooth valence density summed in the whole density's basins, so they can differ from all-electron ones. The warm-ups start from neutral atoms' density, which in a charged cell draws a harmless warning from VASP's mixer (BRMIX).", "definitions": "A positive shift is to a higher binding energy. It's that between two peaks of one sample, with one Fermi level, in the limit of few defects. A defect that moves the Fermi level also moves all the peaks together, which isn't counted. A charged defect's own potential is counted, with no screening by free carriers or by a nearby defect of the other sign. The initial-state part is from the Kohn–Sham core level in the ground state, and the screening part is the rest, which is negative where the electrons screen the hole better than at the reference. The final state is the one that an SCF with a closed shell reached, and there are no satellites, widths or intensities. Few atoms lie beside a dilute defect, so a shift doesn't show that its peak could be seen. A small v is a vacancy.", "lab_check": "This method missed its lab check, whose mark was a mean miss of 25%. On 36 shifts of a host's atom with one or two known bonds changed, r²SCAN's mean miss was 0.63 eV, or 56% of the measured shifts' mean size (59% in HSE06 and 52% in PBEsol). Of the 34 that were measured at 0.3 eV or more, it gave 33 the right sign and 1 almost no shift, but it gave the smaller shift of Si–H in silicon the wrong sign. All are lines of O, C, Si, Ge or As, so no metal's line was checked, and none was measured at a lone defect in a bulk crystal. They are of the same bond at a surface, at an interface or in a film, where its strain, screening and charge differ. Our shift was too large in 13 of the 14 where our defect was charged (mostly O–H), and too small in 15 of the 22 where it was neutral. On 6 shifts between two forms of a guest, mostly in heavily doped or implanted samples, r²SCAN's mean miss was 2.55 eV (89%), with every sign right. Most of that miss is from two shifts in SiO₂ between forms of opposite charge, which it made about 2.5 times too large.", "known_error": "In our tests in r²SCAN, a cell about twice as large moved 35 shifts at 16 charged defects by a mean 0.02 eV (1.5% of their mean size) and at most 0.08, and 12 shifts at 6 neutral ones by a mean 0.04 eV (6%) and at most 0.15, at a deep defect in silicon. A cutoff of 600 eV with harder PAW files for the light elements moved 20 shifts by a mean 0.01 eV (0.7%). Like atoms' core levels in the perfect cells differ by up to 0.04 eV, and mostly by under 0.01, so a shift of under 0.1 eV means little. Searching 61 defects again, with three times the random moves, found a lower state at 7 of their 183 stable charges (4%).", "notes": ["La's own line isn't given, as charge that falls into its 4f shell splits that line.", "In our tests on a few gas molecules, the frozen core of this PAW file for Al put two Al 2p shifts a mean 0.15 eV (12%) off all-electron ΔSCF's in PySCF."], "lines": [{"line": "O 1s", "atom": "O4", "which": "the O whose bonds the defect changes most, or one of several such, which is on or near a site of its own, 2.1 Å from the nearest part of the defect", "neighbours_in_r²SCAN": "2 Al at 1.79 to 1.92 Å and 2 La at 2.14 to 2.39 Å", "Bader_charge_in_r²SCAN_e": -1.51, "against": "the line of O in the perfect crystal", "shift_eV": {"r²SCAN": -1.18, "HSE06": -1.14, "PBEsol": -1.1}, "agreement_between_methods": "The three methods agree on the sign. They span 0.08 eV, or 7% of their mean size.", "parts_in_r²SCAN_eV": {"initial_state": -0.78, "screening": -0.4}, "alignment_and_images_included_in_r²SCAN_eV": 0.32, "reference_sites_in_r²SCAN": [{"neighbours": "4 Al at 1.86 to 1.97 Å", "Bader_charge_e": -1.67}]}, {"line": "O 1s", "atom": "O17", "which": "of the O at and around the defect, the one with the largest positive initial-state shift, which is on or near a site of its own, 2.8 Å from the nearest part of the defect", "neighbours_in_r²SCAN": "4 Al at 1.89 to 2.12 Å and 1 La at 2.85 Å", "Bader_charge_in_r²SCAN_e": -1.67, "against": "the line of O in the perfect crystal", "shift_eV": {"r²SCAN": 0.27, "HSE06": 0.29, "PBEsol": 0.25}, "agreement_between_methods": "The three methods agree on the sign. They span 0.04 eV, or 15% of their mean size.", "parts_in_r²SCAN_eV": {"initial_state": 0.52, "screening": -0.25}, "alignment_and_images_included_in_r²SCAN_eV": 0.32, "reference_sites_in_r²SCAN": [{"neighbours": "4 Al at 1.86 to 1.97 Å", "Bader_charge_e": -1.67}]}, {"line": "Al 2p", "atom": "Al18", "which": "of the Al at and around the defect, the one with the largest initial-state shift, which is on or near a site of its own, 4.7 Å from the nearest part of the defect", "neighbours_in_r²SCAN": "6 O at 1.83 to 2.12 Å", "Bader_charge_in_r²SCAN_e": 2.51, "against": "the line of Al in the perfect crystal", "shift_eV": {"r²SCAN": 0.27, "HSE06": 0.28, "PBEsol": 0.26}, "agreement_between_methods": "The three methods agree on the sign. They span 0.02 eV, or 7% of their mean size.", "parts_in_r²SCAN_eV": {"initial_state": 0.28, "screening": -0.01}, "alignment_and_images_included_in_r²SCAN_eV": 0.32, "reference_sites_in_r²SCAN": [{"neighbours": "6 O at 1.86 to 1.97 Å", "Bader_charge_e": 2.51}]}], "structure_in_r²SCAN": {"shape": "One La lies 0.55 Å from a 6-fold site of Al, with 10 O at 2.14 to 3.04 Å. One La lies 0.56 Å from a 6-fold site of Al, with 10 O at 2.13 to 3.04 Å. Those two atoms are 3.51 Å apart.", "largest_force_eV_per_Å": 0.02, "triplet_above_the_closed_shell_at_this_structure_and_k_point_eV": 6.7, "nearest_and_most_shifted_atoms": {"columns": "atom, x, y and z (Å from the defect's middle), Bader charge (e), and initial-state shift (eV; Al 2p and O 1s) from its own site in the perfect crystal, or for one of the defect's own atoms from its reference", "rows": ["La1 1.204 0.675 -1.088 +2.04 –", "La2 -1.203 -0.675 1.088 +2.04 –", "O3 -2.300 -2.474 1.384 -1.57 -0.32", "O4 -0.926 0.711 -0.843 -1.51 -0.78", "O5 -2.134 1.230 1.436 -1.58 -0.37", "O6 2.206 2.554 -0.766 -1.58 -0.38", "O7 2.432 -1.078 -0.793 -1.58 -0.41", "O8 0.969 -0.762 1.301 -1.59 +0.04", "O9 0.404 -0.601 -3.038 -1.62 -0.54", "O10 0.509 2.056 -3.037 -1.62 -0.45", "O11 2.775 0.637 -3.028 -1.62 -0.45", "O12 -0.303 -1.953 -0.865 -1.62 -0.17", "O13 -2.773 -0.813 -0.901 -1.62 -0.67", "O14 -2.752 -0.576 3.431 -1.67 +0.37", "O15 0.353 2.019 1.253 -1.66 +0.45", "O16 -0.405 -2.100 3.404 -1.66 +0.41", "O17 -0.251 0.677 3.406 -1.67 +0.52", "Al18 1.268 0.687 4.884 +2.51 +0.28"]}, "primitive_cell_Å": ["-4.7596 0.0000 0.0000", "2.3798 -4.1219 0.0000", "-2.3798 1.3740 4.3321"], "supercell_matrix": [[-2, -3, -1], [0, 2, -1], [3, 0, -1]], "nearest_image_Å": 12.7}, "run_times": ["r²SCAN relaxation in VASP, with core levels and a triplet's single point (190 atoms): 1,050 s on 16 vCPUs (Intel Xeon).", "r²SCAN relaxation of the perfect cell in VASP, with core levels and Bader charges (190 atoms): 284 s on 16 vCPUs (AMD EPYC).", "r²SCAN single point in VASP, and its Bader charges in critic2, 2 runs (190 atoms): 187 to 226 s each on 16 vCPUs (AMD EPYC, Intel Xeon).", "r²SCAN single points without a core hole and with each, in VASP, from a semilocal warm-up, 3 runs (190 atoms): 305 to 1,389 s each on 16 vCPUs (AMD EPYC).", "HSE06 single point without a core hole, in VASP, from a semilocal warm-up, 2 runs (190 atoms): 979 to 1,686 s each on 16 vCPUs (AMD EPYC).", "HSE06 single point with a core hole, in VASP, from a semilocal warm-up, 5 runs (190 atoms): 1,090 to 1,693 s each on 16 vCPUs (AMD EPYC, Intel Xeon).", "PBEsol single points without a core hole and with each, in VASP, from a semilocal warm-up, 3 runs (190 atoms): 177 to 677 s each on 16 vCPUs (AMD EPYC).", "PBEsol single point without a core hole, in VASP, from a semilocal warm-up (190 atoms): 63 s on 16 vCPUs (Intel Xeon)."]}